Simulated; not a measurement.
{"formula": "Li2SnN2", "space_group": "P-3m1", "property": "Mössbauer parameters", "of": {"nucleus": "119Sn"}, "method": {"name": "r²SCAN", "program": "dft", "known_error": "In our tests its isomer shifts missed 27 measured ones by 0.12 mm/s on average, and its splittings were typically a quarter off, and too large for tin(II)."}, "notes": ["The parameters are for atoms at rest. Velocities are for the γ ray of 23.87 keV. The splitting has the sign of eQVzz, for the excited level's tabulated quadrupole moment Q of −132 mb (Stone, IAEA, INDC(NDS)-0833, 2021).", "The isomer shift is against CaSnO₃ or SnO₂, from the density at the nucleus by a straight line that is fitted to the measured shifts of 27 sites. How well it ranks similar crystals hasn't been tested.", "Spin–orbit coupling is left out, which can move the gradients at and beside Sn. In our tests it moved some heavy elements' by next to nothing, and Bi's in Bi₂Se₃ by over half.", "The remaining notes are on the crystal's structure and ground state.", "The gap in r²SCAN is typically 20 to 30% too narrow, by our tests."], "values": {"sites": {"Sn": {"isomer_shift_mm_per_s": 0.67, "quadrupole_splitting_mm_per_s": -0.11, "Vzz_1e21_V_per_m2": 1.34, "asymmetry": 0, "Vzz_axis": "along c"}}}, "structure": {"cell": {"a": 3.257, "c": 5.437}, "sites": [["Li", "2d", "1/3", "2/3", 0.3793], ["Sn", "1a", 0, 0, 0], ["N", "2d", "1/3", "2/3", 0.7742]], "relaxed_in": "r²SCAN", "starting_structure": "a calculated one from the Materials Project"}, "ground_state": {"method": "r²SCAN", "program": "dft", "energy_above_hull_meV_per_atom": 0, "magnetic_order": "none"}, "notes_on_the_results": {"notes": ["By Löwdin's projections, Sn's valence shell holds 0.96 s and 1.84 p electrons, of which the p orbital along the axis of Vzz holds 0.64 electrons, and the two across it 0.60 each on average. These counts move charge from anions to cations, so they compare only between sites with like neighbours, and to about 0.03 electron. In our tests an imbalance of under 0.2 electron followed the gradient poorly. In a few test crystals an s electron was worth about +3.6 mm/s of shift, and a p electron −0.4."]}, "run_times": {"this_property": ["r²SCAN single point with electric field gradients (5 atoms, 972 k-points): 6 s on 4 vCPUs (Intel Xeon).", "r²SCAN single point (5 atoms, 972 k-points): 6 s on 4 vCPUs (Intel Xeon).", "Together these used 48 vCPU-seconds."]}}